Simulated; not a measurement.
{"conductor": "RhAl (CsCl type)", "space_group": "Pm-3m (221)", "shape": "a free-standing (110) film", "atoms_in_the_bare_cut's_repeat": "Al5Rh5", "nominal_thickness_nm_at_r²SCAN's_lattice": 1.05, "series": ["The (110) films of RhAl (CsCl type)", "Conductors' bare films of about 1.15 nm in thickness"], "about": "The ballistic conductance counts the channels that are open along the current, with the atoms at rest. It's the most that this perfect periodic structure could pass, with ideal contacts, and isn't a resistivity: a real line conducts far less once it's longer than a mean free path, and roughness can scatter its surface's states most.", "method": "Plane-wave PAW DFT in VASP, in r²SCAN, PBEsol, RPBE and PBEsol+SOC, at 450 eV, with the datasets Al and Rh_pv, about 15 Å of vacuum and no dipole correction. The structure is r²SCAN's, and in PBEsol and RPBE it's scaled evenly to that method's own bulk volume, without being relaxed again. PBEsol+SOC adds spin–orbit coupling to PBEsol's converged potential, without further self-consistency. The self-consistent run, which gives the work function, has a Gaussian smearing of 0.06 eV, and k-points that span 60 Å or more. In its fixed potential we took the bands and their slopes at 518 k-points in r²SCAN, on a mesh that is 2 times as fine near the Fermi level. Our own script then continued each level linearly across its cell of that mesh, found the chemical potential at 300 K, and averaged the number of open channels over the electrons' energies. The bulk's values are calculated likewise, along the same direction. The nominal thickness is that of a layer that holds the conductor's atoms at the bulk's mean volume for an atom. The excess energy is at 0 K, over as much of the bulk crystal as its atoms make. 1 fΩ m² is 10⁻¹⁵ Ω m², and one quantum is 77.5 µS.", "structure_found_by": "It's a flat cut through the crystal. It keeps r²SCAN's bulk lattice along its plane, in the shortest repeat. PBEsol relaxed all its atoms, both as cut and from a shaken start with no symmetry. The shaken one ended no lower, to within 5 meV, so r²SCAN then relaxed the other. Longer repeats and other packings weren't searched, so it needn't be the lowest form, and a real film might reconstruct or break up. r²SCAN's relaxation has 0.1 eV of smearing, and k-points that span 40 Å or more. With those it also tried a start with parallel moments and one with mixed signs. No moment of 0.1 μB stayed that lowers the cell by 3 meV, so the final runs start with no spin.", "tests": "Our sums gave free electrons' exact conductance within 1% in one, two and three dimensions, but they can miscount at a node or a small gap, usually upwards, unless the mesh there is very fine. Several metals' bulk conductances are within about 1% of those that a second code, our DFT code, gave by another method, and CoSi's and CuAl2's within 3%. A finer mesh moved most tested bulks' by at most about 1%. In seven films, of Cu, Ru, Mo, NiAl, MoP, CoSi and NbAs, a cutoff of 600 eV, 5 Å more vacuum, denser k-points or a finer mesh for the bands moved r²SCAN's conductance by at most 1.1%, its excess energy by 0.4% and its work function by 0.03 eV (0.7%). ", "lab_check": "The conductance hasn't been checked against measurements. The work functions missed our check, on 24 clean faces of ten elements, in films of 1.5 nm or more, against Derry, Kern and Worth's recommended values (as arXiv:1902.07811 quotes them). On average r²SCAN's were 0.28 eV (5.9%) off, PBEsol's 0.20 eV (4.2%) and RPBE's 0.41 eV (8.7%), mostly too low, where our mark was 5%. Their changes between faces were 38 to 43% off, against a mark of 35%, though about 89% had the right sign.", "results": {"r²SCAN": {"ballistic_conductance_along": {"[001]": {"in_quanta_of_2e2_over_h_per_nm_of_width": 9.03, "per_area_of_the_cross_section_per_fOhm_m2": 0.664, "the_bulk's_per_fOhm_m2": 0.469, "over_the_bulk's": 1.42, "quanta_with_the_chemical_potential_shifted_by_eV": {"-0.2": 9.21, "-0.1": 9.06, "+0.1": 9.11, "+0.2": 9.13}, "conductivity_over_the_bulk's_if_all_states_had_one_lifetime": 1.24}, "[1-10]": {"in_quanta_of_2e2_over_h_per_nm_of_width": 5.26, "per_area_of_the_cross_section_per_fOhm_m2": 0.387, "the_bulk's_per_fOhm_m2": 0.412, "over_the_bulk's": 0.941, "quanta_with_the_chemical_potential_shifted_by_eV": {"-0.2": 6.31, "-0.1": 5.82, "+0.1": 5.17, "+0.2": 5.78}, "conductivity_over_the_bulk's_if_all_states_had_one_lifetime": 0.823}}, "density_of_states_at_the_chemical_potential_per_eV_and_atom_of_the_conductor": 0.324, "the_bulk's_density_of_states": 0.217, "work_function_eV": 4.91, "excess_energy_eV_per_atom": 0.315, "excess_energy_per_nominal_surface_J_m2": 2.01}, "PBEsol": {"lengths_scaled_by": 0.9982, "ballistic_conductance_along": {"[001]": {"in_quanta_of_2e2_over_h_per_nm_of_width": 9.14, "per_area_of_the_cross_section_per_fOhm_m2": 0.674, "the_bulk's_per_fOhm_m2": 0.482, "over_the_bulk's": 1.4, "quanta_with_the_chemical_potential_shifted_by_eV": {"-0.2": 9.59, "-0.1": 9.25, "+0.1": 9.17, "+0.2": 9.24}, "conductivity_over_the_bulk's_if_all_states_had_one_lifetime": 1.21}, "[1-10]": {"in_quanta_of_2e2_over_h_per_nm_of_width": 5.27, "per_area_of_the_cross_section_per_fOhm_m2": 0.389, "the_bulk's_per_fOhm_m2": 0.423, "over_the_bulk's": 0.92, "quanta_with_the_chemical_potential_shifted_by_eV": {"-0.2": 6.25, "-0.1": 5.66, "+0.1": 5.35, "+0.2": 6.16}, "conductivity_over_the_bulk's_if_all_states_had_one_lifetime": 0.81}}, "density_of_states_at_the_chemical_potential_per_eV_and_atom_of_the_conductor": 0.33, "the_bulk's_density_of_states": 0.233, "work_function_eV": 4.96, "excess_energy_eV_per_atom": 0.322, "excess_energy_per_nominal_surface_J_m2": 2.07}, "RPBE": {"lengths_scaled_by": 1.0138, "ballistic_conductance_along": {"[001]": {"in_quanta_of_2e2_over_h_per_nm_of_width": 9.01, "per_area_of_the_cross_section_per_fOhm_m2": 0.654, "the_bulk's_per_fOhm_m2": 0.479, "over_the_bulk's": 1.37, "quanta_with_the_chemical_potential_shifted_by_eV": {"-0.2": 8.94, "-0.1": 8.75, "+0.1": 9.08, "+0.2": 9.13}, "conductivity_over_the_bulk's_if_all_states_had_one_lifetime": 1.18}, "[1-10]": {"in_quanta_of_2e2_over_h_per_nm_of_width": 5.27, "per_area_of_the_cross_section_per_fOhm_m2": 0.383, "the_bulk's_per_fOhm_m2": 0.42, "over_the_bulk's": 0.913, "quanta_with_the_chemical_potential_shifted_by_eV": {"-0.2": 6.04, "-0.1": 5.63, "+0.1": 5.36, "+0.2": 6.52}, "conductivity_over_the_bulk's_if_all_states_had_one_lifetime": 0.798}}, "density_of_states_at_the_chemical_potential_per_eV_and_atom_of_the_conductor": 0.36, "the_bulk's_density_of_states": 0.254, "work_function_eV": 4.72, "excess_energy_eV_per_atom": 0.264, "excess_energy_per_nominal_surface_J_m2": 1.64}, "PBEsol+SOC": {"lengths_scaled_by": 0.9982, "ballistic_conductance_along": {"[001]": {"in_quanta_of_2e2_over_h_per_nm_of_width": 9.14, "per_area_of_the_cross_section_per_fOhm_m2": 0.674, "the_bulk's_per_fOhm_m2": 0.478, "over_the_bulk's": 1.41, "quanta_with_the_chemical_potential_shifted_by_eV": {"-0.2": 9.44, "-0.1": 9.16, "+0.1": 9.16, "+0.2": 9.14}, "conductivity_over_the_bulk's_if_all_states_had_one_lifetime": 1.22}, "[1-10]": {"in_quanta_of_2e2_over_h_per_nm_of_width": 4.83, "per_area_of_the_cross_section_per_fOhm_m2": 0.356, "the_bulk's_per_fOhm_m2": 0.422, "over_the_bulk's": 0.845, "quanta_with_the_chemical_potential_shifted_by_eV": {"-0.2": 5.81, "-0.1": 5.26, "+0.1": 4.75, "+0.2": 5.48}, "conductivity_over_the_bulk's_if_all_states_had_one_lifetime": 0.713}}, "density_of_states_at_the_chemical_potential_per_eV_and_atom_of_the_conductor": 0.332, "the_bulk's_density_of_states": 0.234}}, "agreement_on_the_conductance_per_area": {"[001]": {"range_across_methods_as_percent_of_their_mean": 3, "it_is": "above the bulk's in every method"}, "[1-10]": {"range_across_methods_as_percent_of_their_mean": 9, "it_is": "below the bulk's in every method"}}, "inside_the_film": {"about": "In r²SCAN. The shares of the conductance along [001] weigh each state by its projections on the atoms' spheres, which favour d orbitals.", "layers": 5, "spacings_of_the_top_layers_in_the_bulk_and_here_A": [[2.105, 2.099], [2.105, 2.097], [2.105, 2.097]], "percent_of_the_conductance_by_layer_from_the_top": [["AlRh", 27.8], ["AlRh", 15.4], ["AlRh", 13.5], ["AlRh", 15.4], ["AlRh", 27.8]]}, "structure_in_r²SCAN": {"repeat_A": [[2.9774, 0.0, 0.0], [0.0, 4.2107, 0.0]], "currents'_directions": {"[001]": [1.0, 0.0, 0.0], "[1-10]": [0.0, 1.0, 0.0]}, "atoms_A": [["Al", 1.489, 2.105, 7.427], ["Rh", 0.0, 0.0, 7.581], ["Al", 1.489, 0.0, 9.576], ["Rh", 0.0, 2.105, 9.63], ["Al", 1.489, 2.105, 11.7], ["Rh", 0.0, 0.0, 11.7], ["Al", 1.489, 0.0, 13.824], ["Rh", 0.0, 2.105, 13.77], ["Al", 1.489, 2.105, 15.973], ["Rh", 0.0, 0.0, 15.819]]}, "run_times": ["r²SCAN relaxation of a bulk crystal, in VASP, 2 runs (2 atoms): 19 to 41 s each on 16 vCPUs (AMD EPYC, Intel Xeon).", "r²SCAN bands of a bulk crystal, in VASP (2 atoms): 330 s on 16 vCPUs (AMD EPYC).", "PBEsol relaxation of a bulk crystal, in VASP, 2 runs (2 atoms): 8 to 13 s each on 16 vCPUs (AMD EPYC).", "PBEsol bands of a bulk crystal, in VASP (2 atoms): 99 s on 16 vCPUs (AMD EPYC).", "RPBE relaxation of a bulk crystal, in VASP, 2 runs (2 atoms): 7 to 17 s each on 16 vCPUs (Intel Xeon).", "RPBE bands of a bulk crystal, in VASP (2 atoms): 109 s on 16 vCPUs (AMD EPYC).", "PBEsol bands with spin–orbit coupling of a bulk crystal, in VASP (2 atoms): 433 s on 16 vCPUs (AMD EPYC).", "PBEsol relaxation of a film, in VASP, 2 runs (10 atoms): 90 to 410 s each on 16 vCPUs (AMD EPYC, Intel Xeon).", "r²SCAN relaxation of a film, in VASP (10 atoms): 324 s on 16 vCPUs (AMD EPYC).", "r²SCAN single point of a film, in VASP, 2 runs (10 atoms): 445 to 861 s each on 16 vCPUs (Intel Xeon).", "r²SCAN bands of a film, in VASP (10 atoms): 1,521 s on 16 vCPUs (AMD EPYC).", "r²SCAN single point of a bulk crystal, in VASP (2 atoms): 133 s on 16 vCPUs (Intel Xeon).", "PBEsol bands of a film, in VASP (10 atoms): 1,071 s on 16 vCPUs (AMD EPYC).", "PBEsol single point of a bulk crystal, in VASP (2 atoms): 116 s on 16 vCPUs (Intel Xeon).", "RPBE bands of a film, in VASP (10 atoms): 1,038 s on 16 vCPUs (Intel Xeon).", "RPBE single point of a bulk crystal, in VASP (2 atoms): 53 s on 16 vCPUs (Intel Xeon).", "PBEsol bands with spin–orbit coupling of a film, in VASP (10 atoms): 5,198 s on 16 vCPUs (AMD EPYC)."]}